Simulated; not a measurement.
{"formula": "MgRh4B4", "space_group": "P4_2/nmc", "property": "electric field gradients and quadrupole couplings", "method": {"name": "r²SCAN", "program": "dft", "known_error": "In our tests on 74 crystals, 83 quadrupole couplings of various elements lay typically 10% from the measured ones, and within 25% four times in five, though small ones can be far off."}, "notes": ["The gradients are for atoms at rest. Vzz is the tensor's principal value of largest size. A coupling is the size of eQVzz/h, for the isotope's tabulated quadrupole moment Q (Stone, IAEA, INDC(NDS)-0833, 2021)."], "caution": "Some of these results are doubtful; see the notes after them.", "values": {"sites": {"Mg": {"Vzz_1e21_V_per_m2": -2.1, "asymmetry": 0.0, "isotope": "25Mg", "quadrupole_coupling_size_MHz": 10.1, "highest_NQR_line_MHz": 3.03}, "Rh": {"Vzz_1e21_V_per_m2": -2.77, "asymmetry": 0.39}, "B": {"Vzz_1e21_V_per_m2": -0.48, "asymmetry": 0.81, "Vzz_axis": "at 40° to its shortest bond (to B)", "isotope": "11B", "quadrupole_coupling_size_MHz": 0.468, "highest_NQR_line_MHz": 0.258}}}, "structure": {"origin_choice": 2, "cell": {"a": 5.315, "c": 7.12}, "sites": [["Mg", "2a", 0.75, 0.25, 0.75], ["Rh", "8g", 0.25, 0.5036, 0.598], ["B", "8g", 0.25, 0.0765, 0.8941]], "relaxed_in": "r²SCAN", "starting_structure": "a calculated one from the Alexandria database"}, "ground_state": {"method": "r²SCAN", "program": "dft", "energy_above_hull_meV_per_atom": 51, "magnetic_order": "none"}, "notes_on_the_results": {"notes": ["By Löwdin's projections, B's p orbital along the axis of Vzz holds 0.87 electrons, and the two across it 0.86 each on average. These counts move charge from anions to cations, so they compare only between sites with like neighbours, and to about 0.03 electron. In our tests an imbalance of under 0.2 electron followed the gradient poorly.", "At Mg and Rh, a coarser mesh of k-points may change the gradient by up to a quarter, or by 0.04 × 10²¹ V/m² where it is small.", "Where the asymmetry is near 1, Vzz's sign and axis say little."]}, "run_times": {"this_property": ["r²SCAN single point with electric field gradients, 2 runs (18 atoms): 6 s (490 k-points) and 15 s (864 k-points) on 16 vCPUs.", "r²SCAN single point (18 atoms, 490 k-points): 10 s on 16 vCPUs (AMD EPYC).", "Together these used 8.3 vCPU-minutes."]}}